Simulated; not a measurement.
{"formula": "Sr3P3N7", "space_group": "P2/c", "property": "infrared spectrum", "method": {"name": "r²SCAN, from the harmonic vibrations at Γ and the Born charges", "program": "dft", "known_error": "In our tests of r²SCAN on 200 measured infrared and Raman lines of 41 crystals, half of the frequencies were within 1.6% and nine in ten within 7%, soft ones worst, but no intensity was compared with a measurement."}, "notes": ["By symmetry, the optical modes are 18Ag + 21Bg, seen in Raman spectra alone; and 17Au + 19Bu, seen in infrared spectra alone.", "Only a few kinds of bond are examined in naming a mode's motion, so it may also stretch others.", "The lines are at their harmonic, transverse frequencies. Stability away from Γ wasn't calculated. Intensities are areas, averaged over directions and for a mole of the formula as it's written. A relative one has the largest as 100, and is null where symmetry forbids the line. Brackets give the direction of the field that is absorbed. Only the main shares of the kinetic energy are given.", "The remaining notes are on the crystal's structure and ground state.", "The gap in r²SCAN is typically 20 to 30% too narrow, by our tests."], "structure": {"cell": {"a": 6.897, "b": 7.439, "c": 7.09, "beta": 104.86}, "sites": [["Sr", "2e", 0, 0.0387, 0.25], ["Sr", "4g", 0.2371, 0.3964, 0.9497], ["P", "2f", 0.5, 0.1313, 0.25], ["P", "4g", 0.3257, 0.2068, 0.5754], ["N", "2f", 0.5, 0.7004, 0.25], ["N", "4g", 0.1094, 0.283, 0.5694], ["N", "4g", 0.3267, 0.014, 0.0996], ["N", "4g", 0.3826, 0.2669, 0.3667]], "relaxed_in": "r²SCAN", "starting_structure": "a calculated one from the Open Quantum Materials Database"}, "values": {"infrared_active_lines": 36, "strongest_line_cm-1": 917, "its_intensity_km_per_mol": 2913, "total_intensity_km_per_mol": 14833, "highest_polar_longitudinal_frequency_cm-1": 1169, "lines": [{"frequency_cm-1": 83, "symmetry": "Ag", "relative_intensity": null, "raman_active": true, "kinetic_energy": "Sr 99%"}, {"frequency_cm-1": 96, "symmetry": "Bg", "relative_intensity": null, "raman_active": true, "kinetic_energy": "Sr 70%, N 19%"}, {"frequency_cm-1": 97, "symmetry": "Bu (⊥ b)", "relative_intensity": 0, "raman_active": false, "kinetic_energy": "Sr 97%"}, {"frequency_cm-1": 104, "symmetry": "Ag", "relative_intensity": null, "raman_active": true, "kinetic_energy": "Sr 98%"}, {"frequency_cm-1": 110, "symmetry": "Au (∥ b)", "relative_intensity": 4, "raman_active": false, "kinetic_energy": "Sr 78%"}, {"frequency_cm-1": 110, "symmetry": "Bg", "relative_intensity": null, "raman_active": true, "kinetic_energy": "Sr 95%"}, {"frequency_cm-1": 115, "symmetry": "Bu (⊥ b)", "relative_intensity": 2, "raman_active": false, "kinetic_energy": "Sr 91%"}, {"frequency_cm-1": 125, "symmetry": "Bg", "relative_intensity": null, "raman_active": true, "kinetic_energy": "Sr 87%"}, {"frequency_cm-1": 132, "symmetry": "Bu (⊥ b)", "relative_intensity": 0, "raman_active": false, "kinetic_energy": "Sr 94%"}, {"frequency_cm-1": 139, "symmetry": "Au (∥ b)", "relative_intensity": 0, "raman_active": false, "kinetic_energy": "Sr 97%"}, {"frequency_cm-1": 144, "symmetry": "Ag", "relative_intensity": null, "raman_active": true, "kinetic_energy": "Sr 98%"}, {"frequency_cm-1": 144, "symmetry": "Bg", "relative_intensity": null, "raman_active": true, "kinetic_energy": "Sr 84%"}, {"frequency_cm-1": 148, "symmetry": "Au (∥ b)", "relative_intensity": 0, "raman_active": false, "kinetic_energy": "Sr 97%"}, {"frequency_cm-1": 153, "symmetry": "Bu (⊥ b)", "relative_intensity": 14, "raman_active": false, "kinetic_energy": "Sr 48%, N 28%, P 24%"}, {"frequency_cm-1": 155, "symmetry": "Bg", "relative_intensity": null, "raman_active": true, "kinetic_energy": "Sr 79%, N 16%"}, {"frequency_cm-1": 170, "symmetry": "Bg", "relative_intensity": null, "raman_active": true, "kinetic_energy": "N 47%, Sr 39%"}, {"frequency_cm-1": 174, "symmetry": "Ag", "relative_intensity": null, "raman_active": true, "kinetic_energy": "Sr 98%"}, {"frequency_cm-1": 175, "symmetry": "Bu (⊥ b)", "relative_intensity": 12, "raman_active": false, "kinetic_energy": "N 54%, Sr 25%, P 21%"}, {"frequency_cm-1": 187, "symmetry": "Au (∥ b)", "relative_intensity": 15, "raman_active": false, "kinetic_energy": "Sr 65%, N 21%"}, {"frequency_cm-1": 200, "symmetry": "Bg", "relative_intensity": null, "raman_active": true, "kinetic_energy": "N 54%, P 25%, Sr 21%"}, {"frequency_cm-1": 217, "symmetry": "Bu (⊥ b)", "relative_intensity": 11, "raman_active": false, "kinetic_energy": "N 59%, Sr 22%, P 19%"}, {"frequency_cm-1": 220, "symmetry": "Ag", "relative_intensity": null, "raman_active": true, "kinetic_energy": "N 66%, P 32%"}, {"frequency_cm-1": 239, "symmetry": "Bg", "relative_intensity": null, "raman_active": true, "kinetic_energy": "N 62%, P 26%"}, {"frequency_cm-1": 250, "symmetry": "Au (∥ b)", "relative_intensity": 0, "raman_active": false, "kinetic_energy": "N 87%"}, {"frequency_cm-1": 257, "symmetry": "Bu (⊥ b)", "relative_intensity": 3, "raman_active": false, "kinetic_energy": "N 88%"}, {"frequency_cm-1": 269, "symmetry": "Bg", "relative_intensity": null, "raman_active": true, "kinetic_energy": "N 69%, P 22%"}, {"frequency_cm-1": 311, "symmetry": "Ag", "relative_intensity": null, "raman_active": true, "kinetic_energy": "N 89%"}, {"frequency_cm-1": 318, "symmetry": "Ag", "relative_intensity": null, "raman_active": true, "kinetic_energy": "N 66%, P 33%"}, {"frequency_cm-1": 322, "symmetry": "Bg", "relative_intensity": null, "raman_active": true, "kinetic_energy": "N 71%, P 28%"}, {"frequency_cm-1": 335, "symmetry": "Au (∥ b)", "relative_intensity": 1, "raman_active": false, "kinetic_energy": "N 88%"}, {"frequency_cm-1": 358, "symmetry": "Bu (⊥ b)", "relative_intensity": 0, "raman_active": false, "kinetic_energy": "N 83%, P 17%"}, {"frequency_cm-1": 361, "symmetry": "Ag", "relative_intensity": null, "raman_active": true, "kinetic_energy": "N 81%, P 19%"}, {"frequency_cm-1": 363, "symmetry": "Bg", "relative_intensity": null, "raman_active": true, "kinetic_energy": "N 63%, P 36%"}, {"frequency_cm-1": 364, "symmetry": "Au (∥ b)", "relative_intensity": 3, "raman_active": false, "kinetic_energy": "N 76%, P 24%"}, {"frequency_cm-1": 378, "symmetry": "Au (∥ b)", "relative_intensity": 1, "raman_active": false, "kinetic_energy": "N 83%, P 16%"}, {"frequency_cm-1": 395, "symmetry": "Bu (⊥ b)", "relative_intensity": 0, "raman_active": false, "kinetic_energy": "N 84%"}, {"frequency_cm-1": 403, "symmetry": "Ag", "relative_intensity": null, "raman_active": true, "kinetic_energy": "N 83%, P 16%"}, {"frequency_cm-1": 439, "symmetry": "Au (∥ b)", "relative_intensity": 0, "raman_active": false, "kinetic_energy": "N 82%, P 18%"}, {"frequency_cm-1": 448, "symmetry": "Bu (⊥ b)", "relative_intensity": 2, "raman_active": false, "kinetic_energy": "N 71%, P 29%"}, {"frequency_cm-1": 450, "symmetry": "Bg", "relative_intensity": null, "raman_active": true, "kinetic_energy": "N 74%, P 26%"}, {"frequency_cm-1": 450, "symmetry": "Ag", "relative_intensity": null, "raman_active": true, "kinetic_energy": "N 60%, P 40%"}, {"frequency_cm-1": 471, "symmetry": "Bg", "relative_intensity": null, "raman_active": true, "kinetic_energy": "N 63%, P 36%"}, {"frequency_cm-1": 478, "symmetry": "Bu (⊥ b)", "relative_intensity": 31, "raman_active": false, "kinetic_energy": "N 53%, P 47%"}, {"frequency_cm-1": 510, "symmetry": "Bu (⊥ b)", "relative_intensity": 19, "raman_active": false, "kinetic_energy": "N 66%, P 33%"}, {"frequency_cm-1": 513, "symmetry": "Ag", "relative_intensity": null, "raman_active": true, "kinetic_energy": "N 60%, P 39%"}, {"frequency_cm-1": 516, "symmetry": "Au (∥ b)", "relative_intensity": 0, "raman_active": false, "kinetic_energy": "N 56%, P 43%"}, {"frequency_cm-1": 520, "symmetry": "Bg", "relative_intensity": null, "raman_active": true, "kinetic_energy": "N 53%, P 47%"}, {"frequency_cm-1": 525, "symmetry": "Ag", "relative_intensity": null, "raman_active": true, "kinetic_energy": "N 66%, P 34%"}, {"frequency_cm-1": 585, "symmetry": "Bu (⊥ b)", "relative_intensity": 0, "raman_active": false, "kinetic_energy": "N 60%, P 40%"}, {"frequency_cm-1": 600, "symmetry": "Bg", "relative_intensity": null, "raman_active": true, "kinetic_energy": "N 90%"}, {"frequency_cm-1": 616, "symmetry": "Au (∥ b)", "relative_intensity": 0, "raman_active": false, "kinetic_energy": "P 65%, N 34%"}, {"frequency_cm-1": 669, "symmetry": "Au (∥ b)", "relative_intensity": 3, "raman_active": false, "kinetic_energy": "N 96%"}, {"frequency_cm-1": 669, "symmetry": "Ag", "relative_intensity": null, "raman_active": true, "kinetic_energy": "N 97%"}, {"frequency_cm-1": 676, "symmetry": "Bg", "relative_intensity": null, "raman_active": true, "kinetic_energy": "P 62%, N 38%"}, {"frequency_cm-1": 683, "symmetry": "Bu (⊥ b)", "relative_intensity": 28, "raman_active": false, "kinetic_energy": "P 57%, N 42%", "motion": "stretches P–N"}, {"frequency_cm-1": 719, "symmetry": "Au (∥ b)", "relative_intensity": 34, "raman_active": false, "kinetic_energy": "N 68%, P 32%"}, {"frequency_cm-1": 752, "symmetry": "Ag", "relative_intensity": null, "raman_active": true, "kinetic_energy": "P 59%, N 41%"}, {"frequency_cm-1": 783, "symmetry": "Bu (⊥ b)", "relative_intensity": 28, "raman_active": false, "kinetic_energy": "P 59%, N 41%", "motion": "stretches P–N"}, {"frequency_cm-1": 799, "symmetry": "Au (∥ b)", "relative_intensity": 2, "raman_active": false, "kinetic_energy": "P 65%, N 35%", "motion": "stretches P–N"}, {"frequency_cm-1": 811, "symmetry": "Bg", "relative_intensity": null, "raman_active": true, "kinetic_energy": "P 58%, N 42%", "motion": "stretches P–N"}, {"frequency_cm-1": 837, "symmetry": "Ag", "relative_intensity": null, "raman_active": true, "kinetic_energy": "P 52%, N 48%", "motion": "stretches P–N"}, {"frequency_cm-1": 917, "symmetry": "Bu (⊥ b)", "relative_intensity": 100, "raman_active": false, "kinetic_energy": "N 78%, P 22%", "motion": "stretches P–N"}, {"frequency_cm-1": 924, "symmetry": "Bg", "relative_intensity": null, "raman_active": true, "kinetic_energy": "N 80%, P 20%", "motion": "stretches P–N"}, {"frequency_cm-1": 978, "symmetry": "Ag", "relative_intensity": null, "raman_active": true, "kinetic_energy": "N 80%, P 20%", "motion": "stretches P–N"}, {"frequency_cm-1": 1002, "symmetry": "Au (∥ b)", "relative_intensity": 36, "raman_active": false, "kinetic_energy": "N 75%, P 25%", "motion": "stretches P–N"}, {"frequency_cm-1": 1013, "symmetry": "Bu (⊥ b)", "relative_intensity": 35, "raman_active": false, "kinetic_energy": "N 79%, P 21%", "motion": "stretches P–N"}, {"frequency_cm-1": 1021, "symmetry": "Bg", "relative_intensity": null, "raman_active": true, "kinetic_energy": "N 81%, P 19%", "motion": "stretches P–N"}, {"frequency_cm-1": 1022, "symmetry": "Bu (⊥ b)", "relative_intensity": 51, "raman_active": false, "kinetic_energy": "N 73%, P 27%", "motion": "stretches P–N"}, {"frequency_cm-1": 1031, "symmetry": "Bg", "relative_intensity": null, "raman_active": true, "kinetic_energy": "N 72%, P 28%", "motion": "stretches P–N"}, {"frequency_cm-1": 1061, "symmetry": "Ag", "relative_intensity": null, "raman_active": true, "kinetic_energy": "N 88%", "motion": "stretches P–N"}, {"frequency_cm-1": 1074, "symmetry": "Au (∥ b)", "relative_intensity": 0, "raman_active": false, "kinetic_energy": "N 77%, P 23%", "motion": "stretches P–N"}, {"frequency_cm-1": 1080, "symmetry": "Ag", "relative_intensity": null, "raman_active": true, "kinetic_energy": "N 72%, P 28%", "motion": "stretches P–N"}, {"frequency_cm-1": 1103, "symmetry": "Bg", "relative_intensity": null, "raman_active": true, "kinetic_energy": "N 86%", "motion": "stretches P–N"}, {"frequency_cm-1": 1103, "symmetry": "Au (∥ b)", "relative_intensity": 38, "raman_active": false, "kinetic_energy": "N 85%, P 15%", "motion": "stretches P–N"}, {"frequency_cm-1": 1104, "symmetry": "Bu (⊥ b)", "relative_intensity": 32, "raman_active": false, "kinetic_energy": "N 87%", "motion": "stretches P–N"}]}, "ground_state": {"method": "r²SCAN", "program": "dft", "energy_above_hull_meV_per_atom": 0, "magnetic_order": "none"}, "notes_on_the_results": {"notes": ["The Born charges, as means over directions and each element's atoms, are 2.53 for Sr, 3.47 for P and −2.57 for N. A line's dipole needn't follow from the mean Born charges, since their principal values run from 2.01 to 2.92 for Sr, from 2.71 to 4.19 for P and from −4.03 to −1.76 for N."]}, "run_times": {"this_property": ["r²SCAN DFPT Γ-point phonons, permittivity and Born charges with their ground state (26 atoms, 30 k-points, further k-points of its own for the field's response): 57 s on 16 vCPUs (AMD EPYC)."]}}